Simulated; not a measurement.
{"formula": "La2NBr2F", "space_group": "Ibam", "property": "point defect", "of": {"defect": "Mg on La's site"}, "method": {"name": "r²SCAN supercell at one k-point, searched from several starting structures in PBEsol, corrected for its size, and set against HSE06's band edges", "program": "VASP 6.6.1, with our DFT code for the band edges and the permittivity, and pydefect 0.10.1 for the correction", "known_error": "Twenty-four acceptors' levels were 0.26 eV from measured ones on average, and mostly too deep, and localised holes were up to 0.8 eV too deep; formation energies were 0.5 eV off for Schottky and Frenkel pairs, nearly all in halides, and a like calculation of neutral oxygen vacancies was 0.8 eV off."}, "notes": ["Charges from +1 to −1 were calculated, in a supercell of 60 atoms whose images lie 12.0 Å apart. There, at one mean-value k-point, away from Γ, VASP relaxed eight defect structures with PBEsol, and then, with r²SCAN, the best at each charge that the defect held. A relaxation stops, often at its first step in the second functional, once it is predicted to gain under 4 meV more in the first or 8 meV in the second, and that gain is counted. One that runs out of steps may have up to 50 meV left. The size correction (after Kumagai and Oba) uses a static permittivity of 12.2 to 18.1 by axis.", "The remaining notes are on the crystal's structure and ground state.", "The gap of a halide in r²SCAN is typically 25 to 35% too narrow, by our tests."], "caution": "Some of these results are doubtful; see the notes after them.", "values": {"host_band_gap_eV": 3.76, "stable_charges": [1, 0, -1], "transition_levels": [{"charges": "+1/0", "above_valence_band_eV": 0.93, "below_conduction_band_eV": 2.83}, {"charges": "0/-1", "above_valence_band_eV": 0.98, "below_conduction_band_eV": 2.79, "kind": "hole localised at the defect"}], "formation_energy_with_fermi_level_at_valence_band_top_eV": {"+1": 1.63, "0": 2.56, "-1": 3.54}, "formation_energy_with_fermi_level_in_mid_gap_eV": 1.65, "growth_for_these_energies": {"favours_the_defect": "most", "chemical_potentials_from_elements_at_0_K_eV": {"Mg": -0.94, "La": -2.93}, "in_equilibrium_with": ["N₂ gas at 1000 K and 1 bar", "solid La₂NBr₃ (structure by analogy)", "solid MgF₂ from the Materials Project", "solid Mg₃NF₃ from the Materials Project"]}, "unpaired_electrons": {"+1": 0, "0": 1, "-1": 0}, "capture_of_a_carrier": {"charge_before": 0, "captures": "electron", "zero_phonon_line_eV": 2.79, "relaxation_energy_eV": 0.86, "mean_phonon_energy_meV": 48, "huang_rhys_factor": 17.9, "classical_barrier_to_nonradiative_capture_eV": 1.09, "emission_peak_if_radiative_eV": 1.93, "emission_width_at_300_K_eV": 0.56}}, "structure": {"cell": {"a": 6.016, "b": 14.862, "c": 5.983}, "sites": [["La", "8j", 0.2154, 0.0838, 0], ["N", "4a", 0, 0, 0.25], ["Br", "8j", 0.2323, 0.3193, 0], ["F", "4b", 0.5, 0, 0.25]], "relaxed_in": "r²SCAN", "starting_structure": "a calculated one, made by putting other elements into a structure from the Materials Project or the Crystallography Open Database and relaxing it with the learned potential PET-OMat"}, "ground_state": {"method": "r²SCAN", "program": "our DFT code", "energy_above_hull_meV_per_atom": 0, "magnetic_order": "none"}, "notes_on_the_results": {"notes": ["Aligned by the mean electrostatic potential, HSE06's valence-band top lies 0.42 eV below r²SCAN's, and its conduction-band bottom 0.27 eV above r²SCAN's, whose gap is 3.07 eV with the supercell's settings. Unless it is said below, a deep level stays put while those edges move, so its depth changes by that edge's shift.", "At the level (0/−1) the hole is localised on a pair of N that were 3.03 Å apart. Its energy is taken from the orbital that it empties, in the distorted cell with that orbital filled, since r²SCAN would spread it out, and moves with the valence-band top from r²SCAN to HSE06.", "At a charge of −1, it has 2 N at 2.08 Å and 2 F at 2.09 Å, where La had 2 N at 2.34 Å, 2 F at 2.59 Å and 3 Br at 3.24 to 3.34 Å (of which 3 Br are now 3.81 to 3.86 Å away), and lies 0.9 Å off the site. At a charge of +1, it has 2 F at 2.01 Å, 2 N at 2.08 Å and 2 Br at 3.39 to 3.47 Å, where La had 2 N at 2.34 Å, 2 F at 2.59 Å and 3 Br at 3.24 to 3.34 Å (of which 1 Br is now 4.08 Å away), and lies 0.6 Å off the site, and two N have formed a bond of 1.63 Å. At a charge of 0 the defect has the localised hole. It is shared by two N, which close from 3.03 to 2.79 Å and hold 32% and 30% of its orbital.", "At a charge of 0 the defect can capture an electron from the conduction-band bottom, which frees 2.79 eV. The atoms then move, by 3.0 amu^½ Å in mass-weighted distance, and give 0.86 eV to phonons, so the emission peaks at 1.93 eV. Of that relaxation, 0.25 eV is the correction for the cell's size, mostly for the ions' polarisation beyond it. The motion and its forces are only those within the cell. By the forces that set off that motion, the phonons' mean energy is 48 meV, and so the Huang–Rhys factor is 18. That makes the band 0.48 eV wide at half its height in the cold, and 0.56 eV at 300 K. The two states' parabolas cross 1.1 eV up, which is the classical barrier to capture without light. Any error in HSE06's gap passes into these energies. Stiff modes rule the phonons' mean energy, so the Huang–Rhys factor is a lower bound. In our tests in GaN, this method's emission peaks were 0.15 to 0.9 eV too low.", "Much of the conduction-band bottom lies on La, whose 4f levels r²SCAN misplaces, so the defect's levels are less sure than usual.", "By this method a hole also traps itself in the perfect crystal, by 0.53 eV, so no more than the rest of its depth binds it to the defect.", "Br₂, F₂ and N₂ are taken as no richer than at 1000 K and 1 bar, and all else is at 0 K. With the Fermi level less than 0.23 eV below the conduction-band bottom its energy is below zero, so it would form until it had pushed the Fermi level back.", "The charge 0 is stable by only 0.02 eV, which is within this method's error, so it may not be stable at all. This Mg has no valence electron left to give once the defect's charge is −1, so at +1 the further holes are on the host's atoms. Only the nearest neighbours are listed, so longer bonds may be left out. HSE06 often makes so wide a gap too narrow, by a few tenths of an eV or, in the widest, by over 2 eV, so levels may lie further from one edge or both than is given, and one just inside the true gap may be missed. The edges' error also passes into the formation energies of charged states, and of those with a shallow or localised carrier."]}, "run_times": {"this_property": ["Our DFT code, r²SCAN single point (12 atoms, 32 k-points): 9 s on 4 vCPUs (Intel Xeon).", "Our DFT code, HSE06 single point with band energies (12 atoms, 32 k-points, bands at 1 k-point): 82 s on 16 vCPUs (Intel Xeon).", "Our DFT code, r²SCAN single point with band energies (12 atoms, 64 k-points, bands at 4 k-points): 17 s on 4 vCPUs (Intel Xeon).", "Our DFT code, r²SCAN DFPT Γ-point phonons, permittivity and Born charges with their ground state (12 atoms, 32 k-points, further k-points of its own for the field's response): 37 s on 16 vCPUs (Intel Xeon).", "pydefect, finite-size charge corrections, 18 runs: 1 to 3 s each on 4 vCPUs (AMD EPYC), summing to 36 s.", "Its runs, timed or not, include those on the perfect crystal, and any on an element, but not those behind its hull of competing phases."]}}